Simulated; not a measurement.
{"formula": "Li2MgSiSe4", "space_group": "Pmn2_1", "property": "relaxed structure and formation energy", "method": {"name": "r²SCAN", "program": "dft", "known_error": "On compounds other than oxides and halides in our tests, it missed measured formation enthalpies by 0.06 eV per atom and volumes by 1.6% on average. Its competing phases and elements may have used any of our builds. Put on one zero, their energies agreed within 0.13 meV per atom in nine of ten, but about one magnetic run in fifty ended in another state."}, "notes": ["A learned potential took the relaxation's first steps, and DFT finished it. No distortion of lower symmetry was looked for, except any that an order of spins or orbitals brings, so the crystal may be unstable against one.", "The hull is built from a list of measured and predicted phases of these elements, in the same method. Most of those were relaxed by a learned potential and then loosely by DFT, which in a few left the potential's cell as it was.", "A label such as Se1 counts that element's sites, in the structure's order.", "The formation energy is relative to bcc Li, hcp Mg, diamond Si and trigonal Se.", "Our list of phases has no other structure of this formula, so none was compared.", "The gap in r²SCAN is typically 20 to 30% too narrow, by our tests."], "values": {"formation_energy_eV_per_atom": -1.14, "energy_above_hull_meV_per_atom": 0, "cohesive_energy_eV_per_atom": 3.6, "band_gap_eV": 3.0, "gap_is_direct": true, "least_direct_gap_eV": 3.0, "density_g_per_cm3": 3.36, "volume_Å3_per_atom": 23.62, "magnetic_order": "none", "dimensions_of_bonding": 3, "is_polar": true, "nearest_neighbours_Å": {"Si–Se": 2.27, "Li–Se": 2.51, "Mg–Se": 2.56}, "neighbours": {"Li": "4 Se at 2.51 to 2.57 Å [LiSe₄ tetrahedron, angles 106 to 115°]", "Mg": "4 Se (1 at 2.56, 1 at 2.60 and 2 at 2.62 Å) [MgSe₄ tetrahedron]", "Si": "4 Se (1 at 2.27, 1 at 2.28 and 2 at 2.29 Å) [SiSe₄ tetrahedron]", "Se1": "1 Si at 2.27 Å, 2 Li at 2.54 Å and 1 Mg at 2.60 Å", "Se2": "1 Si at 2.28 Å, 2 Li at 2.51 Å and 1 Mg at 2.56 Å", "Se3": "1 Si at 2.29 Å, 2 Li at 2.56 and 2.57 Å and 1 Mg at 2.62 Å"}, "shortest_distances_of_other_pairs_Å": {"Li–Li": 3.9, "Li–Mg": 3.95, "Mg–Si": 3.98}, "lowest_mixture_of_other_formulas": [{"formula": "Li4SiSe4", "space_group": "P4_2/nmc", "share_of_atoms": 0.562, "formation_energy_eV_per_atom": -1.18, "structure_is_from": "our own calculations"}, {"formula": "Mg2SiSe4", "space_group": "Pnma", "share_of_atoms": 0.438, "formation_energy_eV_per_atom": -1.085, "structure_is_from": "the Materials Project"}], "energy_above_that_mixture_meV_per_atom": -1}, "structure": {"cell": {"a": 7.969, "b": 7.171, "c": 6.613}, "sites": [["Li", "4b", 0.2445, 0.1715, 0], ["Mg", "2a", 0, 0.3557, 0.495], ["Si", "2a", 0, 0.6724, 1.0002], ["Se", "2a", 0, 0.373, 0.8878], ["Se", "2a", 0, 0.6841, 0.3444], ["Se", "4b", 0.2311, 0.8287, 0.8854]], "relaxed_in": "r²SCAN", "before_relaxation": {"source": "a calculated one from the Alexandria database", "space_group": "Pmn2_1", "cell": {"a": 8.023, "b": 7.236, "c": 6.675}, "sites": [["Li", "4b", 0.2443, 0.1718, 0], ["Mg", "2a", 0, 0.3572, 0.4943], ["Si", "2a", 0, 0.6727, 0.999], ["Se", "2a", 0, 0.373, 0.8869], ["Se", "2a", 0, 0.6849, 0.3434], ["Se", "4b", 0.2316, 0.8294, 0.8845]]}}, "notes_on_the_results": {"notes": ["Through its 4 Se, Li shares corners with 4 Li (Li–Se–Li 100 to 109°), 4 Mg and 4 Si. Through its 4 Se, Mg shares corners with 8 Li and 4 Si. Through its 4 Se, Si shares corners with 8 Li and 4 Mg.", "The relaxed crystal is itself among the listed phases, one from Alexandria.", "No moments survive from a start with parallel spins.", "The band gap is direct, at Γ."]}, "run_times": {"relaxation_and_ground_state": ["The learned potential PET-MAD, first guess at the structure, which DFT may not use (16 atoms): 12 s on 4 vCPUs (Intel Xeon).", "r²SCAN single point, 2 runs (16 atoms): 42 s (120 k-points) and 44 s (36 k-points, spin-polarised) on 4 vCPUs (Intel Xeon).", "r²SCAN relaxation (16 atoms, 36 k-points, 5 steps): 16 s on 16 vCPUs (Intel Xeon).", "r²SCAN single point with band energies (16 atoms, 36 k-points, bands at 66 k-points): 26 s on 16 vCPUs (Intel Xeon).", "r²SCAN single point with band energies (16 atoms, 36 k-points, bands at 25 k-points): 39 s on 4 vCPUs (Intel Xeon).", "Together these used 20 vCPU-minutes."]}}